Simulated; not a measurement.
{"material": "amorphous Al₆₅Y₂₇Si₈ oxynitride with 11% N", "family": "amorphous high-κ oxides", "design": {"base": "Al", "second": "Y", "second_percent": 27, "third": "Si", "third_percent": 8, "fourth": null, "fourth_percent": 0, "nitrogen": 11}, "nominal_atomic_percent": {"Al": 26.43, "N": 6.53, "O": 52.82, "Si": 3.25, "Y": 10.98}, "method": "One cell of this glass, which learned potentials quenched from the melt and DFT then relaxed. One cell's values scatter about the glass's. Springs kept the hot anions from pairing. So fast a quench leaves more disorder than a real glass has, and the composition may really crystallise or unmix. VASP then calculated the cells in r²SCAN+rVV10 at one k-point, without spin. A cell counts as relaxed if no force is over 0.15 eV/Å. A learned potential proposes how the ions follow a strain or a field, and directions in which it slides are pinned. That can leave one cell's modulus a fifth too high. The moduli are Voigt's averages, an upper bound. Neighbours are counted within 1.32 times the cation's usual distance to its three nearest anions, and their means are over the cations. The mean bond length averages each kind of bond's median. The formation energy is from the elements' crystals and molecules, whose runs had their own cutoff and k-meshes, with no correction. The electrons' responses are plain r²SCAN's. The spectrum is of independent electrons on a finer mesh, with the empty bands raised by HSE06's shift. Tauc's line is fitted where α is 30,000 to 200,000 per cm, and no gap is given where it ends well below the cells' lowest transitions. The index is at 633 nm, from ε∞ in a finite field, with that spectrum's dispersion.", "check_against_measurements": {"summary": "Against measurements on dense films and bulk glasses of oxides and oxynitrides, this method's mean error, and its root-mean-square error in a change, were: density 1% low and 5% (45 cases); Young's modulus 18% low and 21% (29 cases); index 1% high and 3% (34 cases); dielectric constant κ 3% low and 37% (76 cases); Tauc gap 13% low and 23% (31 cases, and 1 with no value). Over amorphous materials of all sorts, they were 1% high and 2% for 50 bond lengths, and 1% high and 13% for 53 coordination numbers. No formation energy or thermal conductivity was compared.", "properties": {"density": {"bar": "met", "least_change_taken_as_resolved": "12%"}, "Young's modulus": {"bar": "missed, with an error in a change of 21% (23% among films), against a bar of 11% and 64% for predicting no change", "least_change_taken_as_resolved": "26%"}, "refractive index": {"bar": "missed, with an error in a change of 4.1% among films, against a bar of 3.5% and 19% for predicting no change", "least_change_taken_as_resolved": "7%"}, "dielectric constant κ": {"bar": "missed, with an error in a change of 37% (45% among films), against a bar of 15% and 90% for predicting no change", "least_change_taken_as_resolved": "57%"}, "Tauc gap": {"bar": "missed, with an error in a change of 23%, against a bar of 9% and 39% for predicting no change", "least_change_taken_as_resolved": "26%"}, "mean bond length": {"bar": "missed, with an error in a change of 2.7% among films, against a bar of 2% and 22% for predicting no change", "least_change_taken_as_resolved": "4%"}, "mean coordination number": {"bar": "missed, with an error in a change of 13% (15% among films), against a bar of 10% and 69% for predicting no change", "least_change_taken_as_resolved": "17%"}}}, "atoms_in_the_cell": {"Al": 26, "N": 7, "O": 53, "Si": 4, "Y": 11}, "density_g_per_cm3": 3.772, "youngs_modulus_gpa": 133.005, "mean_coordination": 4.927, "mean_bond_length_angstrom": 1.98, "formation_energy_ev_per_atom": -3.129, "static_dielectric_constant": 10.697, "refractive_index": 1.81, "tauc_gap_ev": 5.266, "bulk_modulus_gpa": 105.978, "shear_modulus_gpa": 51.519, "electronic_dielectric_constant": 3.205, "hse06_gap_between_levels_at_gamma_ev": 4.385, "failures": [], "structure_from_the_learned_potential": {"cubic_cell_side_angstrom": 10.643, "positions_angstrom": {"Al": [[9.301, 5.926, 5.052], [0.142, 7.428, 0.062], [9.4, 1.509, 8.941], [6.793, 0.843, 0.218], [6.116, 5.097, 1.188], [7.255, 4.487, 8.174], [4.19, 0.206, 10.588], [10.625, 3.259, 4.1], [2.519, 2.474, 4.524], [5.832, 10.534, 8.001], [8.754, 8.663, 5.599], [4.54, 3.745, 6.653], [5.021, 8.278, 1.397], [6.301, 9.67, 3.949], [5.173, 6.366, 9.539], [4.016, 0.438, 2.702], [9.299, 5.181, 2.137], [10.532, 6.866, 7.773], [2.118, 8.912, 1.16], [8.169, 3.276, 0.062], [9.761, 3.966, 7.401], [4.373, 0.255, 5.848], [0.095, 4.242, 9.968], [3.419, 8.66, 4.119], [3.845, 5.773, 4.763], [4.877, 3.43, 3.408]], "N": [[9.166, 2.216, 3.983], [9.185, 10.449, 8.534], [5.389, 6.666, 0.68], [5.505, 0.804, 9.499], [4.527, 10.131, 4.195], [10.159, 5.005, 3.723], [9.53, 8.239, 7.213]], "O": [[4.369, 9.731, 7.227], [9.49, 7.621, 4.388], [2.587, 5.679, 3.533], [7.897, 1.855, 9.739], [9.549, 4.046, 0.839], [5.211, 0.454, 1.399], [7.585, 9.92, 0.079], [1.713, 8.829, 4.423], [4.142, 7.344, 8.516], [9.1, 8.145, 10.129], [7.023, 8.823, 5.339], [5.271, 5.424, 3.707], [1.594, 4.1, 0.411], [1.206, 8.865, 10.188], [5.845, 3.473, 7.779], [2.899, 1.208, 5.736], [6.671, 4.171, 10.424], [1.04, 10.342, 7.456], [2.43, 0.012, 1.926], [3.831, 9.137, 0.089], [6.862, 9.075, 8.344], [0.021, 2.184, 9.94], [6.498, 3.391, 4.26], [1.194, 2.174, 3.225], [0.4, 8.968, 2.093], [3.528, 8.245, 2.39], [3.768, 2.076, 3.195], [1.112, 3.142, 5.501], [5.932, 0.901, 6.493], [10.04, 5.591, 6.627], [7.525, 5.904, 5.047], [1.581, 7.239, 7.485], [4.22, 5.482, 6.533], [9.793, 2.136, 7.303], [7.597, 1.991, 1.509], [3.298, 3.199, 7.762], [3.883, 3.663, 4.962], [4.85, 3.934, 1.695], [7.121, 0.593, 3.798], [7.474, 5.121, 2.435], [6.445, 8.73, 2.441], [1.655, 7.016, 1.085], [9.737, 6.754, 1.517], [6.51, 6.084, 8.363], [9.608, 10.286, 5.688], [4.207, 7.482, 5.101], [8.89, 4.183, 9.041], [3.949, 5.055, 9.776], [8.105, 3.922, 6.672], [0.758, 4.013, 8.24], [0.171, 6.13, 9.461], [9.248, 0.09, 2.374], [2.996, 1.448, 10.201]], "Si": [[8.237, 9.276, 9.298], [6.808, 4.982, 3.983], [10.136, 9.84, 7.273], [8.291, 1.324, 2.889]], "Y": [[8.631, 8.723, 1.672], [3.104, 5.469, 1.299], [1.482, 1.986, 7.401], [0.815, 7.059, 3.261], [0.468, 10.497, 3.686], [2.557, 5.421, 8.136], [1.424, 1.974, 0.935], [4.64, 2.955, 9.584], [2.556, 8.886, 8.456], [7.872, 1.92, 5.768], [5.614, 7.546, 6.83]]}}, "structure_relaxed_by_dft": {"cubic_cell_side_angstrom": 10.642, "positions_angstrom": {"Al": [[9.302, 5.934, 5.053], [0.133, 7.431, 0.061], [9.393, 1.505, 8.944], [6.786, 0.855, 0.222], [6.12, 5.087, 1.193], [7.265, 4.48, 8.161], [4.198, 0.206, 10.579], [10.62, 3.264, 4.098], [2.508, 2.479, 4.535], [5.831, 10.526, 7.992], [8.748, 8.669, 5.584], [4.544, 3.744, 6.649], [5.013, 8.261, 1.396], [6.298, 9.673, 3.951], [5.187, 6.366, 9.541], [4.019, 0.462, 2.692], [9.289, 5.191, 2.137], [10.528, 6.86, 7.771], [2.123, 8.905, 1.157], [8.175, 3.278, 0.062], [9.772, 3.961, 7.396], [4.366, 0.258, 5.84], [0.09, 4.252, 9.967], [3.417, 8.658, 4.113], [3.844, 5.773, 4.769], [4.866, 3.433, 3.418]], "N": [[9.158, 2.232, 3.984], [9.17, 10.447, 8.523], [5.417, 6.664, 0.681], [5.509, 0.8, 9.488], [4.522, 10.136, 4.182], [10.155, 5.013, 3.721], [9.538, 8.234, 7.189]], "O": [[4.367, 9.732, 7.217], [9.479, 7.627, 4.368], [2.58, 5.674, 3.544], [7.896, 1.855, 9.745], [9.551, 4.06, 0.837], [5.208, 0.519, 1.388], [7.589, 9.933, 0.092], [1.715, 8.844, 4.419], [4.145, 7.344, 8.524], [9.103, 8.154, 10.128], [7.014, 8.823, 5.337], [5.27, 5.425, 3.721], [1.6, 4.094, 0.404], [1.212, 8.857, 10.184], [5.854, 3.469, 7.77], [2.891, 1.207, 5.739], [6.67, 4.163, 10.432], [1.033, 10.34, 7.459], [2.441, 0.01, 1.925], [3.848, 9.136, 0.11], [6.856, 9.065, 8.354], [0.02, 2.176, 9.943], [6.487, 3.383, 4.272], [1.19, 2.182, 3.22], [0.414, 8.971, 2.083], [3.516, 8.22, 2.39], [3.749, 2.089, 3.2], [1.098, 3.137, 5.51], [5.938, 0.888, 6.478], [10.049, 5.586, 6.623], [7.525, 5.906, 5.06], [1.581, 7.232, 7.502], [4.23, 5.483, 6.537], [9.804, 2.128, 7.311], [7.607, 1.995, 1.514], [3.304, 3.199, 7.763], [3.872, 3.669, 4.968], [4.847, 3.937, 1.705], [7.129, 0.587, 3.802], [7.47, 5.117, 2.445], [6.428, 8.748, 2.434], [1.649, 7.004, 1.074], [9.728, 6.762, 1.513], [6.514, 6.077, 8.354], [9.601, 10.292, 5.678], [4.197, 7.485, 5.103], [8.894, 4.172, 9.038], [3.963, 5.054, 9.78], [8.121, 3.91, 6.663], [0.765, 4.013, 8.246], [0.155, 6.127, 9.464], [9.251, 0.087, 2.382], [2.98, 1.418, 10.162]], "Si": [[8.226, 9.287, 9.308], [6.808, 4.975, 3.996], [10.126, 9.837, 7.268], [8.294, 1.328, 2.893]], "Y": [[8.623, 8.723, 1.681], [3.103, 5.463, 1.304], [1.487, 1.978, 7.432], [0.82, 7.066, 3.258], [0.471, 10.502, 3.677], [2.564, 5.419, 8.149], [1.429, 1.965, 0.925], [4.64, 2.949, 9.576], [2.558, 8.891, 8.45], [7.891, 1.894, 5.785], [5.617, 7.538, 6.828]]}}, "run_times": ["melt and quench on the learned potential PET-MAD-S 1.6 (with VASP's single points, to correct its pressure), 6 runs (98 to 101 atoms): 5,494 to 8,224 s each on 4 vCPUs (AMD EPYC).", "r²SCAN+rVV10 relaxation in VASP, 6 runs (98 to 101 atoms): 185 to 381 s each on 16 vCPUs (AMD EPYC, Intel Xeon).", "r²SCAN response to a field in VASP, 4 runs (98 to 101 atoms): 1,106 to 2,168 s each on 16 vCPUs (AMD EPYC, Intel Xeon).", "r²SCAN+rVV10 force constants in VASP, 4 runs (98 to 101 atoms): 488 to 614 s each on 16 vCPUs (AMD EPYC).", "r²SCAN+rVV10 elastic constants in VASP, 6 runs (98 to 101 atoms): 648 to 1,317 s each on 16 vCPUs (AMD EPYC, Intel Xeon).", "HSE06 levels in VASP, 4 runs (98 to 101 atoms): 112 to 220 s each on 16 vCPUs (AMD EPYC, Intel Xeon).", "r²SCAN optical spectrum in VASP, 4 runs (98 to 101 atoms): 384 to 833 s each on 16 vCPUs (AMD EPYC, Intel Xeon)."]}